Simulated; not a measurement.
{"formula": "Nb3Ru4Sn", "space_group": "Pmma", "property": "Mössbauer parameters", "of": {"nucleus": "99Ru"}, "method": {"name": "r²SCAN", "program": "dft", "known_error": "In our tests its isomer shifts missed 11 measured ones by 0.06 mm/s on average, of a range of 1.9."}, "notes": ["The parameters are for atoms at rest. Velocities are for the γ ray of 89.4 keV. The coupling is eQVzz, for the excited level's tabulated quadrupole moment Q of +231 mb (Stone, IAEA, INDC(NDS)-0833, 2021). A site's number counts its element's sites in the structure's order.", "The hyperfine field rests on the calculated magnetic order, leaves out its orbital and dipolar parts, which can be as large, and isn't given as a value. In our tests on two oxides, with parallel spins, it was 0.9 and 2.9 times the measured one.", "The isomer shift is against Ru metal, from the density at the nucleus by a straight line that is fitted to the measured shifts of 11 sites. Four of those are complex ions, which we calculated in salts of our own choice. We haven't compared this nucleus's calculated couplings with measured ones.", "Spin–orbit coupling is left out, which can move the gradients at and beside Sn. In our tests it moved some heavy elements' by next to nothing, and Bi's in Bi₂Se₃ by over half.", "The gradients are those of the magnetic state, whose order, uneven filling of the orbitals or slight distortion can give a site a gradient or an asymmetry that the structure's symmetry forbids."], "caution": "The crystal's structure or ground state is in some doubt; see the notes after the results.", "values": {"sites": {"Ru1": {"isomer_shift_mm_per_s": -0.19, "quadrupole_coupling_mm_per_s": 0.25, "Vzz_1e21_V_per_m2": 3.2, "asymmetry": 0.01, "Vzz_axis": "at 45° to its shortest bond (to Nb)", "contact_hyperfine_field_T": null}, "Ru2": {"isomer_shift_mm_per_s": -0.22, "quadrupole_coupling_mm_per_s": 0.14, "Vzz_1e21_V_per_m2": 1.75, "asymmetry": 0.31, "Vzz_axis": "at 15° to its shortest bond (to Nb)", "contact_hyperfine_field_T": null}}, "mean_isomer_shift_mm_per_s": -0.2}, "structure": {"cell": {"a": 9.035, "b": 6.149, "c": 4.586}, "sites": [["Nb", "2a", 0, 0, 0], ["Nb", "2e", 0.25, 0, 0.4571], ["Nb", "2f", 0.25, 0.5, 0.4577], ["Ru", "4h", 0, 0.2447, 0.5], ["Ru", "4k", 0.25, 0.2496, 0.9393], ["Sn", "2b", 0, 0.5, 0]], "relaxed_in": "r²SCAN", "starting_structure": "a calculated one from the Alexandria database"}, "ground_state": {"method": "r²SCAN", "program": "dft", "energy_above_hull_meV_per_atom": 81, "magnetic_order": "ferromagnetic", "kind_of_order_is_decided_in_this_method": false}, "notes_on_the_results": {"notes": ["At Ru1 the calculation gives a contact hyperfine field of −3.0 T, counted as positive along the crystal's net spin moment.", "At Ru2 the calculation gives a contact hyperfine field of +0.4 T, counted as positive along the crystal's net spin moment.", "By Löwdin's projections, Ru1's d orbitals hold 7.39 electrons, and dxy + dx²−y² − (dxz + dyz)/2 − dz² is −0.03, with z along the axis of Vzz; Ru2's d orbitals hold 7.40 electrons, and dxy + dx²−y² − (dxz + dyz)/2 − dz² is +0.02, with z along the axis of Vzz. These counts move charge from anions to cations, so they compare only between sites with like neighbours, and to about 0.03 electron. A positive imbalance makes Vzz more positive, but uneven p orbitals, which aren't counted, often outweigh it.", "The remaining notes are on the crystal's structure and ground state.", "Started from a learned potential's guess instead, DFT relaxes the crystal into another form, with space group P4/mmm and 15.88 Å³ per atom, which is 18 meV per atom lower, and which the energy above the hull doesn't count.", "The magnetic order is undecided, since the lowest states are too close to rank with confidence. DFT often gives a metal weak moments that the real one lacks, so this one's may not be real."]}, "run_times": {"this_property": ["r²SCAN single point with electric field gradients, 2 runs (16 atoms, spin-polarised): 79 s (336 k-points) and 2.0 min (700 k-points) on 16 vCPUs (Intel Xeon).", "r²SCAN single point (16 atoms, 336 k-points, spin-polarised): 87 s on 16 vCPUs (Intel Xeon).", "Together these used 77 vCPU-minutes."]}}